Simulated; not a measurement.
{"formula": "AgInS2", "space_group": "R-3m", "property": "Seebeck coefficient against doping and temperature", "of": {"carriers": "holes"}, "method": {"name": "Boltzmann equation at a constant relaxation time, on HSE06's bands with spin–orbit coupling, as our own script fitted them to its levels and r²SCAN's", "program": "The DFT code and BoltzTraP2 26.3.1", "known_error": "In our tests on 16 doped crystals with gaps under 1 eV in r²SCAN, it missed 66 measured coefficients by 20 μV/K in the median, and nine in ten by under 70."}, "notes": ["BoltzTraP2 interpolated the bands from 512 k-points that symmetry leaves distinct, and misses further points near the edges by about 1 meV.", "Each mass is that of one parabolic band with as many holes and the same conductivity or Seebeck coefficient. Those are of the holes alone, and count the undoped crystal's own among them.", "The values without an axis are for grains of all orientations side by side.", "While one sign of carrier conducts, the coefficient depends on how the relaxation time changes with energy, and not on its length. The second set of values has scattering in proportion to the density of states, which in doped crystals missed measurements by more, nearly always falling short, and sometimes had the wrong sign.", "Doping only moves the Fermi level in the static crystal's bands, which is crude at 10²¹ per cm³. Phonon drag and polarons are left out, and whether the crystal can be so doped or so heated isn't calculated.", "The remaining notes are on the crystal's structure and ground state.", "The measured crystal that matches it was made under high pressure, and may be only metastable at normal pressure.", "A real form can lie above another if it is made at high pressure or temperature. DFT can also misrank two forms, as r²SCAN puts rutile above anatase, and hcp Co above bcc.", "r²SCAN puts Cu's and Ag's filled d levels too high, so such a compound's gap is typically 0.6 to 1.1 eV too narrow, and can close."], "caution": "Some of these results are doubtful; see the notes after them.", "values": {"net_doping_per_cm3": [1e+18, 1e+19, 1e+20, 1e+21], "seebeck_coefficient_microvolt_per_K": {"300 K": [677, 479, 280, 91], "600 K": [742, 546, 348, 158], "900 K": [260, 576, 395, 203]}, "seebeck_coefficient_with_scattering_by_density_of_states_microvolt_per_K": {"300 K": [665, 467, 271, 79], "600 K": [693, 523, 325, 127], "900 K": [-428, 388, 360, 167]}, "seebeck_coefficient_by_axis_microvolt_per_K": {"a": {"300 K": [677, 479, 281, 92], "600 K": [746, 551, 353, 166], "900 K": [170, 578, 404, 212]}, "c": {"300 K": [676, 478, 280, 89], "600 K": [738, 541, 343, 150], "900 K": [396, 572, 385, 192]}}, "conductivity_over_relaxation_time_1e18_per_ohm_m_s": {"300 K": [0.06, 0.6, 6.0, 58], "600 K": [0.058, 0.58, 5.8, 56], "900 K": [0.13, 0.57, 5.5, 54]}, "conductivity_over_relaxation_time_by_axis_1e18_per_ohm_m_s": {"a": {"300 K": [0.047, 0.47, 4.7, 45], "600 K": [0.046, 0.45, 4.5, 45], "900 K": [0.12, 0.46, 4.5, 45]}, "c": {"300 K": [0.088, 0.88, 8.8, 84], "600 K": [0.083, 0.83, 8.2, 78], "900 K": [0.15, 0.78, 7.6, 73]}}, "undoped_seebeck_coefficient_microvolt_per_K": {"600 K": -112, "900 K": -67}, "undoped_seebeck_coefficient_with_scattering_by_density_of_states_microvolt_per_K": {"600 K": -716, "900 K": -490}, "undoped_seebeck_coefficient_by_axis_microvolt_per_K": {"a": {"600 K": -248, "900 K": -154}, "c": {"600 K": 134, "900 K": 95}}, "undoped_conductivity_over_relaxation_time_1e18_per_ohm_m_s": {"600 K": 0.0041, "900 K": 0.13}, "undoped_conductivity_over_relaxation_time_by_axis_1e18_per_ohm_m_s": {"a": {"600 K": 0.004, "900 K": 0.12}, "c": {"600 K": 0.0044, "900 K": 0.13}}, "undoped_carriers_of_each_sign_per_cm3": {"600 K": 2.7e+16, "900 K": 8.6e+17}, "fermi_level_below_the_valence_band_top_eV": {"300 K": [-0.15, -0.09, -0.02, 0.08], "600 K": [-0.34, -0.22, -0.09, 0.06], "900 K": [-0.51, -0.36, -0.18, 0.02]}, "conductivity_mass_in_electron_masses": {"300 K": [0.47, 0.47, 0.47, 0.49], "600 K": [0.49, 0.49, 0.49, 0.5], "900 K": [0.51, 0.51, 0.51, 0.52]}, "seebeck_mass_in_electron_masses": {"300 K": [4.1, 4.1, 4.0, 3.2], "600 K": [3.5, 3.5, 3.5, 3.3], "900 K": [3.3, 3.3, 3.3, 3.3]}, "highest_power_factor_over_relaxation_time_1e10_W_per_m_K2_s": {"300 K": 63, "600 K": 140, "900 K": 220}, "doping_at_that_power_factor_per_cm3": {"300 K": 4e+20, "600 K": 1e+21, "900 K": 1e+21}, "seebeck_coefficient_at_that_power_factor_microvolt_per_K": {"300 K": 169, "600 K": 158, "900 K": 203}, "gap_of_these_bands_eV": 0.9}, "structure": {"cell": {"a": 3.787, "c": 19.266}, "sites": [["Ag", "3a", 0, 0, 0], ["In", "3b", 0, 0, 0.5], ["S", "6c", 0, 0, 0.2442]], "relaxed_in": "r²SCAN", "starting_structure": "a calculated one from the Materials Project"}, "ground_state": {"method": "r²SCAN", "program": "dft", "energy_above_hull_meV_per_atom": 44, "magnetic_order": "none"}, "notes_on_the_results": {"notes": ["The bands are r²SCAN's, corrected by a fit to HSE06's own levels at 64 k-points. Near the edges the fit misses a point that is left out of it by about 1 meV, on average.", "The bands have a gap of 0.90 eV, against a gap of 0.40 eV in r²SCAN with spin–orbit coupling.", "Within 0.3 eV of their top, the valence bands have maxima at the zone-boundary point k = (0, 0.5, 1) (3 valleys), at the zone-boundary point k = (0, 0.5, 1) (3 valleys, 0.15 eV lower) and at Γ (one valley, 0.24 eV lower). Here k is in the reciprocal axes of the conventional cell. Valleys with a barrier of under 15 meV between them count as one.", "The undoped crystal's own electrons and holes change the coefficient by 10 μV/K or more up to 10¹⁹ per cm³ at 900 K, and the second set's often at heavier doping and lower temperature too. Those values hang on the gap, and on giving electrons and holes the same relaxation time.", "The undoped values hang on the gap, and the coefficient above all on the assumption that electrons and holes have the same relaxation time. At 600 K they hold only for a perfect crystal, since a real one's defects can outnumber so few carriers. At 300 K the gap is too wide for the sums to give them.", "The highest power factor is sought among the dopings of 10¹⁷ to 10²¹ per cm³ that give the coefficient the carriers' own sign, and leave the Fermi level within 0.5 eV of the gap. At 600 and 900 K it is still rising at one of those limits.", "The remaining notes are on the crystal's structure and ground state.", "The crystal lies 44 meV per atom above another structure of this formula, a measured one (COD 1509402) in space group I-42d."]}, "run_times": {"this_property": ["r²SCAN+SOC single point with band energies, 3 runs (4 atoms, 256 k-points): from 9 s (bands at 12 k-points) to 17 s (bands at 58 k-points) on 4 vCPUs (AMD EPYC), summing to 37 s.", "r²SCAN+SOC single point with band energies, 2 runs (4 atoms, 256 k-points): 14 s (bands at 240 k-points) and 14 s (bands at 264 k-points) on 16 vCPUs (AMD EPYC).", "Gaussian-process model of a hybrid's correction to the bands, 3 runs: 1 to 2 s each on 4 vCPUs (Intel Xeon), summing to 4 s.", "HSE06+SOC single point with band energies, 2 runs (4 atoms, 108 k-points, light settings): 39 s (bands at 28 k-points) and 53 s (bands at 20 k-points) on 16 vCPUs.", "BoltzTraP2, band interpolation and Boltzmann transport (4 atoms, 5 bands, 512 irreducible k-points): 8 s on 4 vCPUs (Intel Xeon).", "BoltzTraP2, band interpolation and search for valleys (4 atoms, 5 bands, 512 irreducible k-points): 5 s on 4 vCPUs (Intel Xeon).", "Together these used 36 vCPU-minutes."]}}